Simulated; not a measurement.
{"material": "amorphous La₈₅Ta₉Hf₆ oxide", "family": "amorphous high-κ oxides", "design": {"base": "La", "second": "Hf", "second_percent": 6, "third": "Ta", "third_percent": 9, "fourth": null, "fourth_percent": 0, "nitrogen": 0}, "nominal_atomic_percent": {"Hf": 2.29, "La": 32.44, "O": 61.83, "Ta": 3.44}, "method": "One cell of this glass, which learned potentials quenched from the melt and DFT then relaxed. One cell's values scatter about the glass's. Springs kept the hot anions from pairing. So fast a quench leaves more disorder than a real glass has, and the composition may really crystallise or unmix. VASP then calculated the cells in r²SCAN+rVV10 at one k-point, without spin. A cell counts as relaxed if no force is over 0.15 eV/Å. A learned potential proposes how the ions follow a strain or a field, and directions in which it slides are pinned. That can leave one cell's modulus a fifth too high. The moduli are Voigt's averages, an upper bound. Neighbours are counted within 1.32 times the cation's usual distance to its three nearest anions, and their means are over the cations. The mean bond length averages each kind of bond's median. The formation energy is from the elements' crystals and molecules, whose runs had their own cutoff and k-meshes, with no correction. The electrons' responses are plain r²SCAN's. The spectrum is of independent electrons on a finer mesh, with the empty bands raised by HSE06's shift. Tauc's line is fitted where α is 30,000 to 200,000 per cm, and no gap is given where it ends well below the cells' lowest transitions. The index is at 633 nm, from ε∞ in a finite field, with that spectrum's dispersion.", "check_against_measurements": {"summary": "Against measurements on dense films and bulk glasses of oxides and oxynitrides, this method's mean error, and its root-mean-square error in a change, were: density 1% low and 5% (45 cases); Young's modulus 18% low and 21% (29 cases); index 1% high and 3% (34 cases); dielectric constant κ 3% low and 37% (76 cases); Tauc gap 13% low and 23% (31 cases, and 1 with no value). Over amorphous materials of all sorts, they were 1% high and 2% for 50 bond lengths, and 1% high and 13% for 53 coordination numbers. No formation energy or thermal conductivity was compared.", "properties": {"density": {"bar": "met", "least_change_taken_as_resolved": "12%"}, "Young's modulus": {"bar": "missed, with an error in a change of 21% (23% among films), against a bar of 11% and 64% for predicting no change", "least_change_taken_as_resolved": "26%"}, "refractive index": {"bar": "missed, with an error in a change of 4.1% among films, against a bar of 3.5% and 19% for predicting no change", "least_change_taken_as_resolved": "7%"}, "dielectric constant κ": {"bar": "missed, with an error in a change of 37% (45% among films), against a bar of 15% and 90% for predicting no change", "least_change_taken_as_resolved": "57%"}, "Tauc gap": {"bar": "missed, with an error in a change of 23%, against a bar of 9% and 39% for predicting no change", "least_change_taken_as_resolved": "26%"}, "mean bond length": {"bar": "missed, with an error in a change of 2.7% among films, against a bar of 2% and 22% for predicting no change", "least_change_taken_as_resolved": "4%"}, "mean coordination number": {"bar": "missed, with an error in a change of 13% (15% among films), against a bar of 10% and 69% for predicting no change", "least_change_taken_as_resolved": "17%"}}}, "known_limit": "In the comparison with measurements, five of nine films with much La or Zr had a calculated κ of 1.6 to 1.8 times the measured one, though two of LaLuO₃ had a third too little. So a rise in κ that comes from adding either may not be real.", "atoms_in_the_cell": {"Hf": 3, "La": 33, "O": 63, "Ta": 3}, "density_g_per_cm3": 6.462, "youngs_modulus_gpa": 78.56, "mean_coordination": 6.333, "mean_bond_length_angstrom": 2.391, "formation_energy_ev_per_atom": -3.654, "bulk_modulus_gpa": 78.643, "shear_modulus_gpa": 29.456, "failures": [], "structure_from_the_learned_potential": {"cubic_cell_side_angstrom": 12.088, "positions_angstrom": {"Hf": [[7.748, 6.951, 1.03], [8.59, 9.125, 3.536], [9.417, 0.12, 10.807]], "La": [[3.678, 7.185, 6.961], [4.999, 4.058, 7.935], [0.854, 3.856, 2.606], [9.712, 6.695, 10.047], [3.237, 9.805, 0.478], [4.545, 3.029, 4.531], [10.376, 4.037, 0.319], [5.701, 7.008, 10.191], [6.773, 10.286, 11.706], [10.247, 8.174, 6.641], [0.679, 8.782, 9.497], [6.471, 1.06, 1.792], [0.683, 0.188, 11.271], [0.474, 5.435, 6.532], [6.799, 0.71, 8.72], [2.088, 4.804, 9.811], [1.92, 0.434, 2.779], [11.082, 9.426, 1.149], [7.324, 3.596, 10.91], [3.893, 1.665, 11.029], [7.093, 0.537, 5.403], [10.328, 6.252, 3.581], [4.135, 10.28, 8.99], [1.255, 9.913, 5.839], [10.576, 2.287, 5.223], [6.097, 6.576, 4.088], [4.952, 10.152, 3.631], [2.372, 7.124, 3.284], [6.91, 9.114, 6.74], [8.182, 5.271, 6.945], [10.195, 0.683, 2.0], [11.108, 2.664, 9.173], [4.379, 4.513, 1.247]], "O": [[0.001, 1.731, 3.369], [7.227, 10.378, 4.49], [2.593, 10.798, 4.222], [11.579, 0.003, 5.928], [9.495, 10.634, 2.531], [1.657, 7.656, 5.525], [8.821, 5.615, 12.006], [8.541, 3.796, 4.987], [4.042, 6.003, 9.051], [9.784, 4.404, 9.843], [5.334, 0.767, 3.875], [8.069, 7.685, 5.072], [5.908, 11.198, 7.21], [5.943, 5.486, 6.23], [7.713, 8.07, 11.439], [6.029, 5.95, 0.408], [5.314, 10.998, 1.371], [10.242, 3.698, 2.878], [0.143, 11.548, 1.557], [2.667, 4.794, 7.151], [10.796, 0.266, 9.033], [3.826, 8.579, 2.37], [4.788, 9.115, 11.019], [2.423, 9.194, 7.737], [10.785, 1.581, 11.807], [0.553, 5.299, 4.202], [6.928, 8.297, 2.487], [0.203, 4.986, 11.242], [10.516, 8.595, 4.325], [11.504, 3.343, 7.011], [5.621, 2.528, 9.568], [8.046, 5.517, 2.728], [1.101, 8.179, 1.384], [6.87, 5.071, 9.13], [11.706, 6.992, 8.362], [8.411, 1.531, 3.519], [9.408, 7.854, 1.961], [5.27, 11.887, 10.28], [5.301, 8.402, 8.272], [2.662, 0.263, 0.537], [8.569, 1.822, 9.968], [1.306, 2.21, 10.014], [11.432, 7.741, 11.424], [9.203, 0.999, 6.796], [5.505, 2.519, 0.365], [5.797, 2.282, 6.448], [8.534, 7.353, 8.028], [2.905, 2.722, 2.851], [11.555, 5.742, 1.541], [10.833, 10.782, 11.314], [1.926, 7.065, 10.86], [3.506, 3.975, 11.247], [2.075, 10.415, 10.485], [8.282, 0.037, 0.397], [6.255, 3.42, 3.065], [9.074, 10.353, 6.812], [11.616, 9.988, 7.645], [5.012, 8.301, 5.278], [8.309, 2.957, 1.195], [4.082, 5.439, 3.57], [8.051, 11.117, 9.862], [10.283, 5.942, 5.929], [2.135, 5.61, 1.329]], "Ta": [[0.757, 6.588, 0.226], [10.418, 11.59, 7.293], [8.222, 3.581, 3.079]]}}, "structure_relaxed_by_dft": {"cubic_cell_side_angstrom": 11.968, "positions_angstrom": {"Hf": [[7.688, 6.88, 0.987], [8.551, 8.998, 3.523], [9.349, 0.218, 10.848]], "La": [[3.677, 7.173, 6.655], [4.874, 4.031, 7.866], [0.798, 3.723, 2.543], [9.487, 6.754, 9.929], [3.184, 9.753, 0.457], [4.251, 3.212, 4.705], [10.143, 3.916, 0.447], [4.891, 6.755, 10.238], [6.719, 10.149, 11.474], [10.264, 8.12, 6.586], [0.828, 8.608, 9.343], [6.371, 0.992, 1.808], [0.698, 0.214, 11.153], [0.659, 5.348, 6.453], [6.857, 0.784, 8.61], [1.94, 4.527, 9.824], [2.063, 0.418, 2.782], [10.995, 9.325, 1.161], [6.986, 3.764, 10.901], [3.934, 1.594, 10.89], [6.927, 0.525, 5.361], [10.228, 6.123, 3.629], [4.122, 10.224, 8.78], [1.138, 9.845, 5.683], [10.569, 2.288, 5.264], [6.122, 6.38, 3.99], [4.985, 9.954, 3.539], [2.28, 7.036, 3.173], [6.891, 8.967, 6.73], [8.149, 5.26, 6.923], [10.203, 0.64, 2.132], [10.582, 2.809, 8.995], [4.269, 4.416, 1.319]], "O": [[0.12, 1.618, 3.477], [7.213, 10.231, 4.495], [2.596, 10.579, 4.161], [11.422, 0.002, 5.949], [9.467, 10.515, 2.572], [1.593, 7.551, 5.386], [8.658, 5.483, 11.735], [8.595, 3.865, 4.965], [3.385, 5.916, 8.566], [9.249, 4.626, 8.925], [5.238, 0.559, 3.846], [8.115, 7.51, 4.997], [5.868, 11.062, 7.203], [5.834, 5.408, 6.132], [7.768, 8.022, 11.325], [5.943, 5.89, 0.513], [5.291, 10.86, 1.284], [10.185, 3.494, 2.833], [0.273, 11.375, 1.603], [2.919, 4.201, 6.346], [10.798, 0.399, 9.128], [3.78, 8.426, 2.255], [4.673, 9.024, 10.874], [2.411, 9.191, 7.505], [10.752, 1.623, 11.88], [0.527, 5.141, 4.16], [6.883, 8.211, 2.451], [11.872, 4.934, 10.968], [10.533, 8.538, 4.298], [11.587, 3.292, 7.016], [5.631, 2.496, 9.454], [8.074, 5.416, 2.621], [1.048, 8.022, 1.335], [6.387, 5.276, 9.201], [11.755, 6.937, 8.179], [8.303, 1.494, 3.577], [9.355, 7.746, 1.954], [5.298, 11.762, 10.133], [5.154, 8.232, 8.192], [2.709, 0.285, 0.534], [8.547, 2.008, 10.085], [1.72, 2.19, 10.117], [11.338, 7.699, 11.228], [9.218, 1.226, 7.047], [5.39, 2.514, 0.433], [5.744, 2.237, 6.477], [8.49, 7.406, 7.9], [2.916, 2.73, 2.78], [11.4, 5.639, 1.52], [10.7, 10.752, 11.337], [2.009, 6.895, 10.823], [3.857, 4.296, 10.896], [2.064, 10.381, 10.327], [8.167, 0.003, 0.483], [6.172, 3.504, 3.23], [8.973, 10.368, 6.829], [11.5, 9.948, 7.741], [5.12, 8.192, 5.162], [8.115, 2.907, 1.236], [3.992, 5.457, 3.543], [8.114, 11.103, 9.745], [10.358, 5.879, 5.937], [2.034, 5.382, 1.186]], "Ta": [[0.643, 6.48, 0.17], [10.335, 11.527, 7.401], [8.091, 3.486, 3.121]]}}, "run_times": ["melt and quench on the learned potential PET-MAD-S 1.6 (with VASP's single points, to correct its pressure), 6 runs (99 to 102 atoms): 8,714 to 13,717 s each on 4 vCPUs (AMD EPYC).", "r²SCAN+rVV10 relaxation in VASP, 6 runs (99 to 102 atoms): 1,075 to 5,423 s each on 16 vCPUs (AMD EPYC, Intel Xeon).", "r²SCAN response to a field in VASP, 4 runs (99 to 102 atoms): 2,634 to 5,373 s each on 16 vCPUs (AMD EPYC, Intel Xeon).", "r²SCAN+rVV10 force constants in VASP, 4 runs (99 to 102 atoms): 1,375 to 2,085 s each on 16 vCPUs (AMD EPYC, Intel Xeon).", "r²SCAN+rVV10 elastic constants in VASP, 6 runs (99 to 102 atoms): 2,200 to 9,377 s each on 16 vCPUs (AMD EPYC, Intel Xeon).", "HSE06 levels in VASP, 4 runs (99 to 102 atoms): 297 to 627 s each on 16 vCPUs (AMD EPYC, Intel Xeon).", "r²SCAN optical spectrum in VASP, 4 runs (99 to 102 atoms): 966 to 1,957 s each on 16 vCPUs (AMD EPYC, Intel Xeon)."]}